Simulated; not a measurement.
{"material": "amorphous Al₃O₃N", "defect": "Ni in place of Al", "method": "These results are calculated by density functional theory, in the hybrid HSE06 unless a key names another functional. The film is modelled by 6 periodic cells, with no surface, which were chosen from 12 for a low energy and a wide gap. First the learned potential PET-MAD-S 1.6 quenched them from the melt at about 60 K/ps, with springs to keep hot anions from pairing. r²SCAN then aged each by keeping whichever of over 100 local disturbances lowered it, and r²SCAN+rVV10 relaxed it to zero stress. Plain r²SCAN then relaxed its atoms once more. Each site is a random Al atom of a cell. The film only relaxes about the defect, and isn't melted or annealed with it, so an impurity that was there during growth may be bonded otherwise. Our plane-wave PAW DFT code relaxed each charge at fixed volume and spin, first in r²SCAN (500 eV) from distorted starts and from the neighbouring charges' structures, and then in HSE06 (450 eV) from the best of those, at the k-point (¼, ¼, ¼), with Γ too for the band edges. Spin–orbit coupling and zero-point motion are left out. Charged cells have Kumagai and Oba's correction, and vertical levels that of Gake et al., both in our own code, with the film's dielectric constants from perturbation theory in r²SCAN, at Γ in one to three of its cells.", "known_error": "In our tests, mostly on vacancies, H and main-group guests in oxides and nitrides, a site's thermodynamic level in HSE06 moved by 0.05 eV in VASP at the same structures (root mean square), by 0.2 in a cell four times as large, and by 0.2 with 60% more starts, which moved a mean of six sites by 0.1. Most hardly moved, and a few by 1 eV or more. Those starts moved HSE06's vertical levels by 0.4 eV, and formation energies in both HSE06 and r²SCAN by 0.2, apart from two sites in Si₃N₄. Where we compared them, HSE06's gaps of such cells lay from about 1.5 eV under measured ones (SiO₂ and AlN) to about 1 over (Nb₂O₅), so whether a level near an edge is in a real film's gap isn't settled.", "check_against_measurements": "We found no measured level of an identified defect in an amorphous nitride. In HSE06, eleven vertical levels in amorphous oxides were 0.9 eV from measured absorption, photoemission and detrapping energies (root mean square), which misses our bar of 0.6, though an absorption also has the attraction that these leave out. The error in a change was 1.2 eV, against 2.1 for predicting none. HSE06's thermodynamic levels in two silicate glasses failed against redox potentials in melts: under 80% of pairs were in order, and changes were worse than predicting none. A melt compensates each charge and these cells don't, and the errors follow the defect's charge, by about 1 eV for each unit.", "definitions": "A level is the Fermi level at which two relaxed charges are equal in energy, whatever barrier lies between them. A vertical level keeps the atoms of its first charge, and has no attraction between electron and hole. Each method's edges are its own highest filled and lowest empty levels of the same cell with nothing added. They can be tail states, and they and the film's own traps can lie on the miscoordinated atoms that a fast quench leaves. U is the level at which a charge gains an electron less that at which it loses one. It is given only at sites where every carrier is on or beside the defect, and the spin on the Ni changes in both steps with no bond between anions made or broken, so its mean needn't be the difference of the mean levels. A carrier counts as spread if under about half of it lies in a sphere of 15 atoms' volume. So small a cell can't hold a shallow, hydrogen-like state. A state with no unpaired electron is spin-restricted. Each method has its own state of each charge, which is the lowest that it found, except that one with a spread carrier has to be 0.7 eV lower to count, and one with a carrier trapped elsewhere 0.5 eV. Charges that weren't tried can be lower, as the film itself can trap further carriers. A bond is any contact within 0.45 Å of the covalent radii's sum that no third atom bridges at over 80°. Formation energies have the Fermi level at the method's own valence edge, and exchange atoms with fcc Ni and fcc Al. They leave out what the glass itself gained, where undoing the defect shows a gain. If the Ni held all the change, its formal valence would be the charge plus 3. An atom's spin or share is that in its Voronoi cell.", "charges_tried": ["+1", "0", "−1", "−2"], "site": "4 of 6", "place_angstrom": [3.98, 1.18, 9.07], "bonds_of_the_Al_that_was_there_in_r2scan": "O at 1.75, O at 1.75, N at 1.90, N at 1.91 Å", "the_host_cells_atoms_by_number_of_bonds_in_r2scan": {"Al": {"4": 29, "5": 16, "6": 3}, "N": {"4": 16}, "O": {"2": 1, "3": 42, "4": 5}}, "structure_before_relaxing_made_from_the_r2scan_host": {"lattice_angstrom": [[10.867, 0.032, 0.323], [0.03, 10.801, -0.168], [0.323, -0.176, 10.201]], "positions_angstrom": {"Al1": [8.42, 8.91, 3.01], "Al2": [0.63, 2.0, 0.18], "Al3": [10.52, 3.15, 3.04], "Al4": [3.74, 2.81, 6.39], "Al5": [0.48, 2.15, 5.44], "Al6": [8.41, 2.18, 0.56], "Al7": [3.02, 9.29, 7.43], "Al8": [0.79, 8.42, 1.9], "Al9": [9.64, 0.37, 3.91], "Al10": [4.62, 0.62, 4.37], "Al11": [5.89, 6.24, 8.7], "Al12": [7.12, 0.66, 9.19], "Al13": [9.98, 8.2, 4.77], "Al14": [3.56, 6.54, 3.0], "Al15": [8.2, 8.59, 8.22], "Al16": [5.69, 3.24, 8.76], "Al17": [5.46, 9.63, 2.67], "Al18": [10.38, 7.27, 10.14], "Al19": [1.35, 10.23, -0.14], "Al20": [2.68, 3.59, 2.05], "Al21": [4.5, 5.79, 6.05], "Al22": [10.77, 0.24, 8.13], "Al23": [1.92, 7.55, 5.52], "Al24": [1.2, 6.35, 7.61], "Al25": [5.73, 9.75, 7.4], "Al26": [9.29, 10.25, 0.43], "Al27": [5.04, 4.09, 3.75], "Al28": [6.62, 2.37, 5.86], "Al29": [2.7, 4.02, 9.02], "Al30": [7.94, 3.29, 3.18], "Al31": [1.66, 10.26, 5.07], "Al32": [8.18, 10.51, 6.19], "Al33": [10.55, 4.17, 10.3], "Al34": [7.48, 7.21, 5.86], "Al35": [1.64, 0.78, 2.92], "Al36": [6.42, 7.04, 2.78], "Al37": [2.02, 4.36, 4.89], "Al38": [6.06, 8.9, 0.35], "Al39": [4.64, 8.32, 5.11], "Al40": [8.88, 5.59, 8.17], "Al41": [1.63, 6.01, 0.58], "Al42": [7.18, 4.75, 0.64], "Al43": [5.55, 2.03, 1.54], "Al44": [8.78, 2.62, 7.37], "Al45": [3.51, 8.38, 0.39], "Al46": [9.34, 6.14, 2.41], "Al47": [10.34, 5.14, 5.7], "N48": [0.23, 3.69, 4.44], "N49": [5.63, 1.62, 9.89], "N50": [10.05, 7.76, 2.96], "N51": [3.91, 2.9, 8.22], "N52": [7.1, 3.12, 1.54], "N53": [10.97, 0.22, 9.98], "N54": [10.61, 5.93, 0.98], "N55": [6.92, 8.76, 1.93], "N56": [2.43, 7.35, 1.59], "N57": [1.17, 5.76, 5.88], "N58": [7.54, 6.77, 7.94], "N59": [4.01, 4.24, 5.27], "N60": [8.91, 9.77, 4.66], "N61": [9.94, 2.92, 1.15], "N62": [0.44, 0.64, 4.34], "N63": [1.34, 2.36, 2.03], "O64": [7.81, 0.49, 0.48], "O65": [2.09, 2.67, 5.9], "O66": [2.11, 5.72, 8.95], "O67": [8.9, 4.61, 9.66], "O68": [4.2, 10.71, 7.72], "O69": [7.63, 6.11, 1.67], "O70": [6.78, 3.27, 7.34], "O71": [4.57, 9.62, 1.08], "O72": [3.02, 9.17, 5.45], "O73": [9.3, 10.03, 7.61], "O74": [10.4, 6.51, 8.54], "O75": [9.11, 2.01, 3.49], "O76": [2.49, 4.97, 3.18], "O77": [5.52, 0.72, 2.81], "O78": [7.65, 7.43, 4.01], "O79": [5.82, 6.76, 5.47], "O80": [5.45, 9.88, 4.54], "O81": [2.95, 9.04, 9.32], "O82": [6.18, 4.7, 9.68], "O83": [9.08, 8.48, 9.84], "O84": [1.08, 3.29, 9.18], "O85": [6.74, 9.51, 9.01], "O86": [9.31, 4.34, 6.97], "O87": [0.32, 8.61, 0.16], "O88": [7.3, 8.9, 6.58], "O89": [1.45, 10.5, 6.86], "O90": [1.86, 7.89, 7.26], "O91": [5.19, 5.62, 2.85], "O92": [9.16, 4.6, 3.26], "O93": [9.42, 10.27, 2.18], "O94": [5.35, 7.35, 9.99], "O95": [3.42, 6.83, 4.88], "O96": [2.98, 11.21, 3.88], "O97": [8.21, 1.59, 5.94], "O98": [1.47, 10.12, 1.73], "O99": [6.74, 0.4, 7.42], "O100": [2.67, 4.52, 0.56], "O101": [4.75, 7.98, 3.2], "O102": [4.67, 8.42, 7.0], "O103": [4.6, 5.6, 7.75], "O104": [4.98, 1.72, 5.66], "O105": [6.62, 3.4, 4.35], "O106": [4.33, 3.03, 2.46], "O107": [2.53, 0.9, 10.01], "O108": [0.8, 8.6, 4.63], "O109": [8.37, 2.02, 8.99], "O110": [9.38, 6.77, 5.74], "O111": [10.42, 1.8, 7.26], "Ni112": [3.98, 1.18, 9.07]}}, "gap_in_hse06_ev": 4.61, "gap_in_r2scan_ev": 3.72, "levels": [{"charges": "+1/0", "above_valence_edge_in_hse06_ev": 0.17, "below_conduction_edge_in_hse06_ev": 4.43, "above_valence_edge_in_r2scan_ev": 0.09}, {"charges": "0/−1", "above_valence_edge_in_hse06_ev": 2.01, "below_conduction_edge_in_hse06_ev": 2.59, "above_valence_edge_in_r2scan_ev": 1.74}, {"charges": "−1/−2", "above_valence_edge_in_hse06_ev": 5.1, "below_conduction_edge_in_hse06_ev": -0.49, "above_valence_edge_in_r2scan_ev": 4.23, "notes_on_hse06": ["Here it lies above the conduction edge, so charge −2 is at best metastable."]}], "vertical_levels": [{"from_charge": "+1", "to_charge": "0", "above_valence_edge_in_hse06_ev": 1.06, "below_conduction_edge_in_hse06_ev": 3.55}, {"from_charge": "0", "to_charge": "−1", "above_valence_edge_in_hse06_ev": 2.99, "below_conduction_edge_in_hse06_ev": 1.62}, {"from_charge": "−1", "to_charge": "0", "above_valence_edge_in_hse06_ev": 1.05, "below_conduction_edge_in_hse06_ev": 3.55}, {"from_charge": "−2", "to_charge": "−1", "above_valence_edge_in_hse06_ev": 3.41, "below_conduction_edge_in_hse06_ev": 1.2}], "u_by_charge_in_hse06_ev": {"0": 1.84, "−1": 3.08}, "states_in_hse06": [{"charge": "+1", "unpaired_electrons": 2, "carriers": "on or beside the defect", "lowest_of_the_charges_tried_at_fermi_levels": "below 0.17 eV", "formation_energy_in_r2scan_ev": 5.72, "correction_included_in_hse06_ev": 0.28, "bonds_of_the_added_Ni": "O at 1.77, O at 1.80, N at 1.87, N at 1.90 Å", "atoms_with_most_spin": [{"atom": "Ni112", "spin": 1.64}, {"atom": "O107", "spin": 0.21, "from_the_added_atom_angstrom": 1.8, "bonds": "Ni at 1.77, Al at 1.89, Al at 1.94 Å"}, {"atom": "O68", "spin": 0.21, "from_the_added_atom_angstrom": 1.8, "bonds": "Ni at 1.80, Al at 1.85, Al at 1.89 Å"}], "other_minima": [{"uncorrected_energy_over_this_in_hse06_ev": -0.45, "unpaired_electrons": 4, "carriers": "some trapped elsewhere in the film"}, {"uncorrected_energy_over_this_in_hse06_ev": 0.67, "unpaired_electrons": 0}], "unpaired_electrons_tried_in_either_method": [0, 2, 4], "starts": {"HSE06": 3, "r²SCAN": 18}, "largest_force_ev_per_angstrom": 0.022, "relaxed_positions_of_atoms_that_moved_over_0.15_angstrom": {"Al16": [5.73, 3.38, 8.69]}}, {"charge": "0", "unpaired_electrons": 3, "carriers": "on or beside the defect", "lowest_of_the_charges_tried_at_fermi_levels": "above 0.17 eV and below 2.01 eV", "formation_energy_in_r2scan_ev": 5.81, "bonds_of_the_added_Ni": "O at 1.80, O at 1.82, N at 1.93, N at 1.97 Å", "atoms_with_most_spin": [{"atom": "Ni112", "spin": 2.06}, {"atom": "N49", "spin": 0.23, "from_the_added_atom_angstrom": 1.9, "bonds": "Al at 1.89, Al at 1.91, Ni at 1.93, Al at 1.96 Å"}, {"atom": "N51", "spin": 0.2, "from_the_added_atom_angstrom": 2.0, "bonds": "Al at 1.83, Al at 1.85, Al at 1.88, Ni at 1.97 Å"}, {"atom": "O107", "spin": 0.19, "from_the_added_atom_angstrom": 1.8, "bonds": "Ni at 1.80, Al at 1.85, Al at 1.87 Å"}], "other_minima": [{"uncorrected_energy_over_this_in_hse06_ev": 0.46, "unpaired_electrons": 1}], "unpaired_electrons_tried_in_either_method": [1, 3], "starts": {"HSE06": 2, "r²SCAN": 9}, "largest_force_ev_per_angstrom": 0.017}, {"charge": "−1", "unpaired_electrons": 2, "carriers": "on or beside the defect", "lowest_of_the_charges_tried_at_fermi_levels": "above 2.01 eV", "formation_energy_in_r2scan_ev": 7.55, "correction_included_in_hse06_ev": 0.15, "bonds_of_the_added_Ni": "O at 1.89, O at 1.91, N at 1.99, N at 2.06 Å", "atoms_with_most_spin": [{"atom": "Ni112", "spin": 1.73}], "unpaired_electrons_tried_in_either_method": [0, 2], "starts": {"HSE06": 1, "r²SCAN": 11}, "largest_force_ev_per_angstrom": 0.024, "relaxed_positions_of_atoms_that_moved_over_0.15_angstrom": {"N49": [5.76, 1.71, 9.9], "O107": [2.4, 0.86, 10.13]}}, {"charge": "−2", "unpaired_electrons": 1, "carriers": "on or beside the defect", "formation_energy_in_r2scan_ev": 11.78, "correction_included_in_hse06_ev": 0.74, "bonds_of_the_added_Ni": "O at 1.84, N at 1.95, N at 2.12 Å", "atoms_with_most_spin": [{"atom": "Ni112", "spin": 1.02}], "other_minima": [{"uncorrected_energy_over_this_in_hse06_ev": 0.23, "unpaired_electrons": 1}, {"uncorrected_energy_over_this_in_hse06_ev": 0.47, "unpaired_electrons": 3, "carriers": "some away from the defect"}], "unpaired_electrons_tried_in_either_method": [1, 3], "starts": {"HSE06": 3, "r²SCAN": 11}, "largest_force_ev_per_angstrom": 0.034, "relaxed_positions_of_atoms_that_moved_over_0.15_angstrom": {"N49": [5.87, 1.76, 9.9], "N51": [3.97, 3.07, 8.21], "O103": [4.61, 5.76, 7.74], "O107": [2.34, 0.79, 10.12], "Ni112": [3.97, 1.46, 9.57]}}]}